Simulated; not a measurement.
{"formula": "Ir3In4", "space_group": "R-3m", "property": "relaxed structure and formation energy", "method": {"name": "r²SCAN", "program": "our DFT code", "known_error": "On alloys and other crystals with few anions or none in our tests, it missed measured formation enthalpies by 0.05 eV per atom and volumes by 1.5% on average. Its competing phases and elements may have used any of our builds. Put on one zero, their energies agreed within 0.13 meV per atom in nine of ten, but about one magnetic run in fifty ended in another state."}, "notes": ["A learned potential took the relaxation's first steps, and DFT finished it. No distortion of lower symmetry was looked for, except any that an order of spins or orbitals brings, so the crystal may be unstable against one.", "The values with spin–orbit coupling rest on a further run, with no atom moved. All the others leave it out. In our tests on six compounds, our DFT code and VASP differed by 0.01 eV per atom on average in the coupling's effect on the formation energy.", "The hull is built from a list of measured and predicted phases of these elements, in the same method. Most of those were relaxed by a learned potential and then loosely by DFT, which in a few left the potential's cell as it was.", "In our tests the cohesive energies of 22 transition metals missed by 0.4 eV per atom on average, and a compound carries its elements' errors in proportion.", "The states at the Fermi level are averaged over about 0.1 eV.", "A label such as Ir1 counts that element's sites, in the structure's order.", "The formation energy is relative to fcc Ir and tetragonal In.", "Our list of phases has no other structure of this formula, so none was compared."], "values": {"formation_energy_eV_per_atom": -0.219, "energy_above_hull_meV_per_atom": 23, "cohesive_energy_eV_per_atom": 4.64, "band_gap_eV": 0.0, "states_at_fermi_level_per_eV_per_atom": 0.46, "unenhanced_sommerfeld_coefficient_mJ_per_K2_per_mol_of_atoms": 1.08, "density_g_per_cm3": 13.24, "volume_Å3_per_atom": 18.56, "magnetic_order": "none", "formation_energy_with_spin_orbit_eV_per_atom": -0.199, "band_gap_with_spin_orbit_eV": 0.0, "states_at_fermi_level_with_spin_orbit_per_eV_per_atom": 0.5, "dimensions_of_bonding": 3, "is_polar": false, "nearest_neighbours_Å": {"Ir–In": 2.71}, "neighbours": {"Ir1": "8 In at 2.82 Å and 6 Ir at 3.15 Å", "Ir2": "8 In at 2.71 to 2.83 Å and 3 Ir at 3.15 Å", "In1": "5 Ir (1 at 2.73, 1 at 2.82 and 3 at 2.83 Å) and 6 In (3 at 3.09 and 3 at 3.17 Å)", "In2": "7 Ir (3 at 2.71, 1 at 2.79 and 3 at 2.82 Å) and 3 In at 3.17 Å"}, "lowest_mixture_of_other_formulas": [{"formula": "IrIn2", "space_group": "Fm-3m", "share_of_atoms": 0.857, "formation_energy_eV_per_atom": -0.282, "structure_is_from": "Alexandria"}, {"formula": "Ir", "share_of_atoms": 0.143}], "energy_above_that_mixture_meV_per_atom": 23}, "structure": {"cell": {"a": 4.537, "c": 21.871}, "sites": [["Ir", "3a", 0, 0, 0], ["Ir", "6c", 0, 0, 0.2537], ["In", "6c", 0, 0, 0.1291], ["In", "6c", 0, 0, 0.3811]], "relaxed_in": "r²SCAN", "before_relaxation": {"source": "a guess, made by putting other elements into a known structure and scaling its cell", "space_group": "R-3m", "cell": {"a": 4.564, "c": 22.078}, "sites": [["Ir", "3a", 0, 0, 0], ["Ir", "6c", 0, 0, 0.2535], ["In", "6c", 0, 0, 0.1286], ["In", "6c", 0, 0, 0.38]]}}, "notes_on_the_results": {"notes": ["No lower state came from starting with parallel spins."]}, "run_times": {"relaxation_and_ground_state": ["The learned potential PET-MAD, first guess at the structure, which DFT may not use (7 atoms): 13 s on 4 vCPUs (AMD EPYC).", "Our DFT code, r²SCAN single point, 5 runs (7 atoms): from 9 s to 20 s (both of those: 256 k-points, spin-polarised, light settings) on 4 vCPUs (Intel Xeon), summing to 64 s.", "Our DFT code, r²SCAN relaxation (7 atoms, 320 k-points, 5 steps): 13 s on 4 vCPUs (Intel Xeon).", "Our DFT code, r²SCAN single point with band energies (7 atoms, 392 k-points, bands at 180 k-points): 56 s on 4 vCPUs (Intel Xeon).", "Our DFT code, r²SCAN single point with density of states (7 atoms, 196 k-points, 1,568-point k-mesh for the density of states): 16 s on 4 vCPUs (Intel Xeon).", "Our DFT code, r²SCAN+SOC single point with density of states (7 atoms, 196 k-points, 1,568-point k-mesh for the density of states): 16 s on 16 vCPUs (AMD EPYC).", "Together these used 15 vCPU-minutes."]}}